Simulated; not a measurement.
{"material": "MoN on AlSb(001)", "family": "semiconductors under one contact", "design": {"semiconductor": "AlSb", "face": "(001)", "contact": "MoN"}, "name": "MoN on AlSb(001)", "semiconductor": "AlSb", "semiconductor_face": "(001)", "contact": "MoN", "contact_structure": "rock salt", "contact_space_group": "Fm-3m", "spin": "none, so any magnetic order is left out", "terminating_element": null, "segregated_element": null, "method": "Periodic cells of alternating semiconductor and contact, each with two interfaces and its own orientation of the contact, which takes the strain. The learned potential PET-MAD chose each cell's endings and arrangement. Our DFT code then relaxed all but the semiconductor's middle in r²SCAN (PAW, 480 eV). A barrier joins r²SCAN's Fermi level to the bulk's HSE06 band edges through the electrostatic potential in that middle, with spin–orbit coupling in the valence edge. It and the interface energy are means of the cell's two interfaces. The interface energy is against the bulk semiconductor and a bulk supercell of the strained contact that is free to distort, at the chemical potentials given, which are in the middle of any range that is left free, and against the pure element for any added atoms. That supercell has the area in which the cell was searched, and is at least 8 Å thick. The interface energy with no reservoir has each cell at the potentials that favour it least, of those that the two crystals allow. A relaxation has settled once its forces are under 0.12 eV/Å and the next step promises under 0.03 eV, or once they are under 0.35 eV/Å and two steps have gained under 0.03 eV.", "check_against_measurements": {"summary": "The calculated electron barriers were compared with 84 published values, for cleanly laid metals and a few silicides on 16 semiconductors, and their difference between two semiconductors under one contact was 0.42 eV off (root mean square), or 0.38 eV without two partly finished cases. Diamond, SiC, GaN and ZnO were then set aside, as their barriers had been 0.6 to 1.2 eV off in separate checks of changing the contact, and on the other eleven it was 0.30 eV off, against 0.58 eV for predicting none, with barriers that were 0.16 eV too low on average, and nearly 0.4 eV on ZnS, ZnTe and CdTe. The difference between two contacts on one III–V crystal was worse than predicting none, and so was that between two nitrides or other such compounds on Si or Ge. On Ge, counting a later comparison, six of the seven contacts that were calculated under 0.35 eV measure 0.49 to 0.60. The ordered alloys, InAs, GaSb, AlSb, AlP, BP, BAs, BeTe, CdSe, the polar faces of CdS, compound contacts on any of these but Si and Ge, hole barriers, interface energies and the effect of changing the face are unchecked.", "properties": {"electron barrier": {"bar": "missed, with an error in a change of 0.42 eV, against a bar of 0.40 and 1.50 for predicting no change, once two partly finished cases are counted", "least_change_taken_as_resolved": "0.45 eV"}}, "failed": {"a barrier's change between two contacts on one III–V crystal": "an error in a change of 0.22 eV, against a bar of 0.40 and 0.17 for predicting no change", "a barrier's change between two nitrides or other such compounds on Si or Ge": "an error in a change of 0.36 eV, against a bar of 0.40 and 0.26 for predicting no change"}}, "notes": ["every interface is clean and at 0 K; the search lets the outer 3 to 4 Å of each crystal mix, which for a reactive metal can take up most or all of the contact, as that may be only 11 Å thick", "the search is short and can miss the lowest arrangement, and the barriers have no image lowering or band bending", "the k-mesh is shifted to leave out the zone's centre, so states at a band's very edge aren't sampled; a negative barrier means that the Fermi level lies in the band, and its size is rough", "VASP supplied the band edges' small steps from the k-mesh to the true extrema, and the spin–orbit shift"], "caution": "Some of these results are doubtful; see the notes after them.", "electron_barrier_eV": 0.87, "hole_barrier_eV": 0.71, "hse06_band_gap_eV": 1.57, "interface_energy_J_per_m2": -0.14, "interface_energy_with_no_reservoir_J_per_m2": 0.07, "values_are": "means over the cells", "cells_without_a_result": 0, "barrier_standard_error_eV": 0.1, "barrier_standard_error_is": "from the 0.14 eV by which such a contact's cells usually scatter", "chemical_potentials_against_the_elements_eV": {"Al": -0.27, "Sb": -0.27, "Mo": -0.08, "N": -0.08}, "cells": [{"contact_face": "(100)", "contact_strains_percent": [1.1, 1.1], "area_angstrom2": 38.2, "formula": "Al18Mo22N28Sb14", "electron_barrier_eV": 0.9, "hole_barrier_eV": 0.67, "interface_energy_J_per_m2": -0.25, "rough_electron_barriers_at_the_semiconductors_upper_and_lower_faces_from_the_field_in_its_middle_eV": [1.02, 0.77], "k_mesh": [4, 4, 1], "largest_force_eV_per_angstrom": 0.109, "relaxation_settled": true, "thickest_mixed_layer_angstrom": 1.7, "contact_atoms": 50, "contact_atoms_over_3.6_angstrom_from_the_semiconductors": 26, "structure_from_the_learned_potential": {"lattice_angstrom": [[4.37, 4.37, 0.0], [-4.37, 4.37, 0.0], [0.563, -1.329, 36.933]], "species": ["N", "N", "N", "Mo", "N", "Mo", "Mo", "Mo", "Mo", "N", "N", "Al", "N", "N", "Al", "Al", "Sb", "Sb", "Al", "Al", "Sb", "Sb", "Al", "Al", "Sb", "Sb", "Al", "Al", "Sb", "Sb", "Al", "Al", "Sb", "Sb", "Al", "Al", "Sb", "Sb", "Al", "Al", "Sb", "Sb", "N", "Al", "Al", "N", "N", "N", "Al", "Mo", "N", "N", "Mo", "Mo", "N", "Mo", "N", "Mo", "N", "N", "N", "N", "Mo", "Mo", "Mo", "Mo", "N", "N", "N", "N", "Mo", "Mo", "Mo", "Mo", "N", "N", "N", "N", "Mo", "Mo", "Mo", "Mo"], "cartesian_positions_angstrom": [[-1.902, 4.351, -15.079], [0.044, 2.19, -14.885], [2.497, 4.331, -14.966], [2.179, 6.4, -14.946], [0.058, 6.54, -14.863], [0.353, 4.303, -14.972], [2.161, 2.11, -14.861], [-4.09, 4.44, -14.816], [-2.195, 4.415, -13.005], [2.065, 6.601, -12.937], [0.04, 4.493, -12.937], [0.06, 6.507, -12.89], [-1.96, 6.508, -12.836], [0.11, 8.648, -12.808], [-0.958, 1.314, -11.984], [1.037, 3.162, -11.997], [-2.181, 4.268, -10.168], [2.174, 4.478, -9.915], [-4.298, 4.321, -8.534], [-0.091, 4.426, -8.523], [0.01, 2.187, -6.989], [-0.007, 6.562, -6.916], [-2.185, 2.185, -5.408], [2.185, 2.185, -5.408], [-2.185, 4.37, -3.863], [2.185, 4.37, -3.863], [0.0, 0.0, -2.318], [0.0, 4.37, -2.318], [0.0, 2.185, -0.772], [0.0, 6.555, -0.772], [2.185, 6.555, 0.772], [2.185, 2.185, 0.772], [-2.185, 4.37, 2.318], [2.185, 4.37, 2.318], [0.0, 0.0, 3.863], [0.0, 4.37, 3.863], [0.0, 2.185, 5.408], [0.0, 6.555, 5.408], [-2.139, 2.175, 6.878], [2.109, 2.331, 7.04], [-2.112, 4.328, 8.396], [2.394, 4.592, 8.699], [0.857, 5.546, 9.769], [0.676, 7.312, 9.897], [-0.431, 4.535, 10.531], [0.49, 3.118, 11.367], [-1.732, 5.643, 11.419], [-0.026, 7.988, 11.457], [2.486, 3.225, 11.444], [0.7, 1.122, 11.704], [-1.944, 3.368, 13.444], [2.445, 3.396, 13.403], [-1.775, 5.588, 13.528], [0.159, 3.074, 13.484], [0.303, 5.286, 13.522], [0.214, 7.446, 13.556], [0.053, 0.887, 13.566], [2.348, 5.656, 13.704], [-1.573, 5.28, 15.738], [0.576, 3.454, 15.577], [0.626, 7.839, 15.589], [2.788, 5.278, 15.69], [0.607, 5.619, 15.625], [2.736, 3.063, 15.512], [-1.615, 3.071, 15.528], [0.677, 1.251, 15.542], [-1.91, 3.046, 17.668], [0.562, 0.962, 17.742], [0.565, 5.352, 17.814], [2.467, 3.037, 17.669], [0.302, 3.146, 17.704], [-1.604, 5.143, 17.912], [2.756, 5.127, 17.903], [0.288, 7.524, 17.64], [3.145, 5.481, 19.882], [0.601, 7.683, 19.777], [0.608, 3.318, 19.831], [-1.232, 5.496, 19.953], [0.928, 1.145, 19.955], [-1.52, 3.282, 19.746], [2.762, 3.264, 19.88], [0.942, 5.591, 20.022]]}, "structure_relaxed_in_r2scan": {"lattice_angstrom": [[4.37, 4.37, 0.0], [-4.37, 4.37, 0.0], [0.41, -1.01, 37.09]], "species": ["N", "N", "N", "Mo", "N", "Mo", "Mo", "Mo", "Mo", "N", "N", "Al", "N", "N", "Al", "Al", "Sb", "Sb", "Al", "Al", "Sb", "Sb", "Al", "Al", "Sb", "Sb", "Al", "Al", "Sb", "Sb", "Al", "Al", "Sb", "Sb", "Al", "Al", "Sb", "Sb", "Al", "Al", "Sb", "Sb", "N", "Al", "Al", "N", "N", "N", "Al", "Mo", "N", "N", "Mo", "Mo", "N", "Mo", "N", "Mo", "N", "N", "N", "N", "Mo", "Mo", "Mo", "Mo", "N", "N", "N", "N", "Mo", "Mo", "Mo", "Mo", "N", "N", "N", "N", "Mo", "Mo", "Mo", "Mo"], "cartesian_positions_angstrom": [[-1.826, 4.221, -15.162], [0.144, 2.148, -14.772], [2.585, 4.177, -15.074], [2.195, 6.133, -15.01], [0.158, 6.541, -14.94], [0.384, 4.326, -14.98], [2.268, 1.914, -14.886], [-3.954, 4.406, -14.872], [-2.106, 4.368, -13.075], [2.13, 6.561, -13.034], [0.103, 4.532, -12.964], [0.126, 6.519, -12.946], [-1.881, 6.468, -12.807], [0.212, 8.604, -12.856], [-0.809, 1.309, -12.168], [1.065, 3.146, -12.114], [-2.214, 3.736, -10.082], [2.147, 5.023, -9.926], [-4.354, 4.37, -8.518], [-0.099, 4.349, -8.509], [0.05, 2.176, -6.952], [-0.056, 6.552, -6.957], [-2.185, 2.185, -5.408], [2.185, 2.185, -5.408], [-2.185, 4.37, -3.863], [2.185, 4.37, -3.863], [0.0, 0.0, -2.318], [0.0, 4.37, -2.318], [0.0, 2.185, -0.772], [0.0, 6.555, -0.772], [2.185, 6.555, 0.772], [2.185, 2.185, 0.772], [-2.185, 4.37, 2.318], [2.185, 4.37, 2.318], [0.0, 0.0, 3.863], [0.0, 4.37, 3.863], [0.0, 2.185, 5.408], [0.0, 6.555, 5.408], [-2.141, 2.206, 6.863], [2.099, 2.336, 7.039], [-2.047, 4.354, 8.382], [2.425, 4.591, 8.654], [0.92, 5.609, 9.721], [0.682, 7.374, 9.868], [-0.324, 4.549, 10.51], [0.643, 3.132, 11.282], [-1.598, 5.645, 11.416], [0.027, 8.032, 11.477], [2.581, 3.187, 11.453], [0.8, 1.116, 11.76], [-1.957, 3.31, 13.457], [2.511, 3.317, 13.41], [-1.655, 5.522, 13.521], [0.156, 3.0, 13.362], [0.451, 5.235, 13.537], [0.216, 7.384, 13.652], [0.364, 0.879, 13.722], [2.622, 5.582, 13.709], [-1.532, 5.165, 15.713], [0.483, 3.153, 15.554], [0.464, 7.623, 15.767], [2.812, 5.164, 15.732], [0.752, 5.552, 15.574], [2.672, 2.939, 15.476], [-1.687, 2.979, 15.467], [0.791, 1.135, 15.979], [-1.832, 2.937, 17.661], [0.583, 0.971, 18.044], [0.588, 5.317, 17.877], [2.578, 2.967, 17.715], [0.295, 3.161, 17.776], [-1.587, 5.066, 17.853], [2.804, 5.058, 17.974], [0.305, 7.562, 17.976], [3.077, 5.427, 20.0], [0.659, 7.836, 20.002], [0.604, 3.36, 19.872], [-1.357, 5.391, 19.984], [0.958, 1.348, 20.267], [-1.512, 3.244, 19.722], [2.856, 3.234, 19.848], [0.904, 5.698, 20.033]]}}, {"contact_face": "(100)", "contact_strains_percent": [-4.7, -4.7], "area_angstrom2": 76.4, "formula": "Al33Mo49N55Sb32", "electron_barrier_eV": 0.83, "hole_barrier_eV": 0.74, "interface_energy_J_per_m2": -0.03, "rough_electron_barriers_at_the_semiconductors_upper_and_lower_faces_from_the_field_in_its_middle_eV": [0.94, 0.73], "k_mesh": [4, 4, 1], "largest_force_eV_per_angstrom": 0.255, "relaxation_settled": false, "thickest_mixed_layer_angstrom": 2.7, "contact_atoms": 104, "contact_atoms_over_3.6_angstrom_from_the_semiconductors": 56, "structure_from_the_learned_potential": {"lattice_angstrom": [[8.74, 0.0, 0.0], [0.0, 8.74, 0.0], [0.481, 1.96, 39.216]], "species": ["N", "N", "N", "N", "N", "N", "N", "N", "N", "Mo", "Mo", "Mo", "Mo", "Mo", "Mo", "Mo", "Mo", "Mo", "N", "Al", "Mo", "N", "Mo", "N", "Mo", "N", "Mo", "Mo", "N", "N", "N", "N", "N", "Al", "Al", "Al", "N", "Sb", "Sb", "Sb", "Sb", "Al", "Al", "Al", "Al", "Sb", "Sb", "Sb", "Sb", "Al", "Al", "Al", "Al", "Sb", "Sb", "Sb", "Sb", "Al", "Al", "Al", "Al", "Sb", "Sb", "Sb", "Sb", "Al", "Al", "Al", "Al", "Sb", "Sb", "Sb", "Sb", "Al", "Al", "Al", "Al", "Sb", "Sb", "Sb", "Sb", "Al", "Al", "Al", "Al", "Sb", "Sb", "Sb", "Sb", "Al", "Al", "Al", "Al", "Sb", "Sb", "Sb", "Sb", "Mo", "N", "Mo", "Mo", "N", "N", "N", "Mo", "Mo", "Mo", "N", "N", "N", "Mo", "Mo", "Al", "N", "N", "Mo", "Mo", "Mo", "Mo", "Mo", "Mo", "N", "N", "N", "N", "N", "Mo", "Mo", "N", "Mo", "N", "N", "N", "Mo", "Mo", "Mo", "Mo", "Mo", "Mo", "Mo", "Mo", "Mo", "N", "N", "N", "N", "N", "N", "N", "N", "N", "Mo", "Mo", "Mo", "Mo", "Mo", "Mo", "Mo", "Mo", "Mo", "N", "N", "N", "N", "N", "N", "N", "N", "N"], "cartesian_positions_angstrom": [[0.098, 8.332, -15.733], [6.148, 5.501, -15.74], [6.133, 8.312, -15.713], [6.167, 2.518, -15.643], [3.291, 5.578, -15.255], [3.22, 8.359, -14.807], [0.191, 2.545, -15.28], [0.1, 5.454, -15.106], [3.169, 2.51, -14.872], [1.737, 4.132, -15.101], [1.514, 0.996, -14.932], [4.757, 3.973, -14.897], [1.6, 6.963, -15.058], [4.784, 1.055, -14.861], [7.367, 4.003, -14.83], [7.48, 0.994, -14.834], [4.797, 6.935, -14.811], [7.44, 6.997, -14.726], [1.772, 1.059, -12.939], [3.036, 2.467, -12.93], [3.058, 5.504, -13.029], [1.748, 3.889, -12.98], [0.303, 8.421, -12.9], [1.714, 6.967, -12.917], [6.022, 2.605, -12.855], [7.541, 4.017, -12.854], [5.924, 5.347, -12.847], [6.097, 8.468, -12.808], [4.392, 3.907, -12.74], [7.567, 1.178, -12.79], [4.486, 1.116, -12.712], [4.549, 6.999, -12.719], [7.509, 6.86, -12.666], [3.16, 8.425, -12.758], [0.333, 4.116, -11.956], [7.616, 6.311, -10.809], [0.394, 5.081, -10.372], [2.51, 5.592, -10.25], [6.092, 3.983, -10.162], [6.661, 8.64, -9.972], [2.333, 8.393, -9.974], [8.364, 4.428, -8.718], [0.103, 0.003, -8.464], [4.189, 4.429, -8.406], [4.483, 8.661, -8.438], [4.389, 6.553, -6.848], [4.333, 2.166, -6.975], [-0.025, 6.517, -6.974], [0.042, 2.274, -7.051], [6.555, 2.185, -5.408], [6.555, 6.555, -5.408], [2.185, 2.185, -5.408], [2.185, 6.555, -5.408], [6.555, 4.37, -3.863], [6.555, 0.0, -3.863], [2.185, 4.37, -3.863], [2.185, 0.0, -3.863], [0.0, 0.0, -2.318], [0.0, 4.37, -2.318], [4.37, 0.0, -2.318], [4.37, 4.37, -2.318], [0.0, 2.185, -0.772], [0.0, 6.555, -0.772], [4.37, 2.185, -0.772], [4.37, 6.555, -0.772], [2.185, 6.555, 0.772], [2.185, 2.185, 0.772], [6.555, 6.555, 0.772], [6.555, 2.185, 0.772], [2.185, 0.0, 2.318], [2.185, 4.37, 2.318], [6.555, 0.0, 2.318], [6.555, 4.37, 2.318], [4.37, 4.37, 3.863], [4.37, 0.0, 3.863], [0.0, 4.37, 3.863], [0.0, 0.0, 3.863], [4.37, 6.555, 5.408], [4.37, 2.185, 5.408], [0.0, 6.555, 5.408], [0.0, 2.185, 5.408], [6.548, 2.156, 6.966], [6.554, 6.612, 6.88], [2.19, 2.141, 6.935], [2.185, 6.574, 7.02], [6.534, 4.447, 8.358], [2.193, 4.29, 8.489], [6.545, 8.683, 8.537], [2.209, 0.06, 8.629], [8.669, 4.319, 9.909], [4.427, 4.323, 9.968], [8.7, 0.056, 10.125], [4.423, -0.037, 10.199], [5.102, 2.263, 11.547], [8.029, 2.303, 11.55], [0.296, 6.467, 11.479], [4.093, 6.385, 11.62], [2.097, 6.074, 13.576], [6.447, 7.579, 13.561], [5.064, 6.1, 14.309], [7.958, 6.171, 13.929], [3.522, 4.617, 14.243], [6.574, 4.563, 14.173], [0.727, 4.672, 14.291], [8.115, 3.008, 14.37], [4.993, 3.005, 14.35], [2.056, 3.034, 14.411], [6.539, 1.563, 14.425], [0.697, 1.354, 14.463], [3.531, 1.444, 14.43], [7.826, 8.622, 14.666], [5.135, 8.71, 14.61], [2.102, 8.799, 14.612], [0.754, 7.332, 14.642], [3.437, 7.437, 14.468], [3.745, 4.549, 16.292], [6.461, 4.542, 16.242], [0.679, 4.469, 16.354], [6.569, 1.958, 16.43], [0.712, 1.878, 16.468], [3.567, 1.951, 16.412], [2.187, 0.238, 16.594], [7.965, 0.306, 16.783], [5.041, 0.442, 16.718], [5.079, 5.88, 17.335], [7.926, 5.905, 17.033], [0.641, 7.41, 16.868], [3.773, 7.368, 16.575], [5.097, 3.233, 17.227], [6.408, 7.432, 16.722], [8.04, 3.187, 17.31], [2.196, 5.955, 16.748], [2.128, 3.213, 17.313], [2.192, 6.125, 18.763], [2.147, 3.068, 19.441], [2.21, -0.014, 18.666], [8.185, 6.172, 19.128], [8.128, 3.029, 19.44], [8.152, -0.007, 19.116], [5.124, 5.935, 19.467], [5.18, 3.147, 19.358], [4.995, 0.012, 18.753], [6.516, 7.441, 19.007], [6.736, 4.597, 19.355], [6.583, 1.522, 19.146], [3.556, 7.457, 19.614], [3.576, 4.576, 19.365], [3.665, 1.596, 19.193], [0.993, 7.453, 19.834], [0.846, 4.673, 19.519], [0.843, 1.491, 19.16], [0.82, 4.312, 21.545], [0.82, 1.658, 21.37], [1.026, 7.417, 22.02], [6.429, 4.493, 21.436], [6.505, 1.706, 21.299], [6.616, 7.334, 21.335], [3.729, 4.386, 21.39], [3.703, 1.688, 21.246], [3.784, 7.319, 21.627], [5.099, 5.885, 22.195], [5.032, 3.002, 22.183], [5.136, 0.136, 21.188], [2.266, 5.802, 21.973], [2.346, 2.965, 22.179], [2.353, 0.212, 21.958], [8.127, 5.934, 21.405], [7.987, 3.053, 21.632], [8.051, 0.124, 21.231]]}, "structure_relaxed_in_r2scan": {"lattice_angstrom": [[8.74, 0.0, 0.0], [0.0, 8.74, 0.0], [0.318, 2.537, 39.137]], "species": ["N", "N", "N", "N", "N", "N", "N", "N", "N", "Mo", "Mo", "Mo", "Mo", "Mo", "Mo", "Mo", "Mo", "Mo", "N", "Al", "Mo", "N", "Mo", "N", "Mo", "N", "Mo", "Mo", "N", "N", "N", "N", "N", "Al", "Al", "Al", "N", "Sb", "Sb", "Sb", "Sb", "Al", "Al", "Al", "Al", "Sb", "Sb", "Sb", "Sb", "Al", "Al", "Al", "Al", "Sb", "Sb", "Sb", "Sb", "Al", "Al", "Al", "Al", "Sb", "Sb", "Sb", "Sb", "Al", "Al", "Al", "Al", "Sb", "Sb", "Sb", "Sb", "Al", "Al", "Al", "Al", "Sb", "Sb", "Sb", "Sb", "Al", "Al", "Al", "Al", "Sb", "Sb", "Sb", "Sb", "Al", "Al", "Al", "Al", "Sb", "Sb", "Sb", "Sb", "Mo", "N", "Mo", "Mo", "N", "N", "N", "Mo", "Mo", "Mo", "N", "N", "N", "Mo", "Mo", "Al", "N", "N", "Mo", "Mo", "Mo", "Mo", "Mo", "Mo", "N", "N", "N", "N", "N", "Mo", "Mo", "N", "Mo", "N", "N", "N", "Mo", "Mo", "Mo", "Mo", "Mo", "Mo", "Mo", "Mo", "Mo", "N", "N", "N", "N", "N", "N", "N", "N", "N", "Mo", "Mo", "Mo", "Mo", "Mo", "Mo", "Mo", "Mo", "Mo", "N", "N", "N", "N", "N", "N", "N", "N", "N"], "cartesian_positions_angstrom": [[0.286, 8.152, -15.797], [6.299, 5.357, -15.665], [6.337, 8.149, -15.703], [6.324, 2.255, -15.686], [3.446, 5.328, -15.165], [3.405, 8.175, -14.877], [0.336, 2.389, -15.121], [0.267, 5.289, -15.073], [3.39, 2.322, -15.046], [1.83, 3.902, -15.268], [1.726, 0.775, -15.179], [5.009, 3.752, -14.943], [1.733, 6.812, -15.135], [4.984, 0.866, -14.914], [7.482, 3.78, -14.795], [7.705, 0.76, -14.777], [4.971, 6.775, -14.763], [7.576, 6.824, -14.65], [1.939, 0.898, -13.107], [3.161, 2.341, -13.105], [3.404, 5.344, -13.015], [1.948, 3.783, -13.07], [0.604, 8.273, -12.924], [1.945, 6.793, -13.013], [6.224, 2.238, -12.852], [7.612, 3.828, -12.827], [6.025, 5.24, -12.828], [6.212, 8.408, -12.794], [4.607, 3.669, -12.881], [7.842, 0.945, -12.796], [4.567, 0.956, -12.849], [4.722, 6.916, -12.688], [7.663, 6.764, -12.64], [3.312, 8.248, -12.894], [0.491, 4.185, -12.144], [7.712, 6.27, -10.812], [0.485, 5.012, -10.448], [2.582, 5.548, -10.25], [6.132, 4.004, -10.128], [6.649, 8.577, -9.953], [2.231, 8.354, -10.033], [8.447, 4.402, -8.793], [0.068, -0.02, -8.428], [4.233, 4.435, -8.355], [4.432, 8.652, -8.487], [4.376, 6.582, -6.842], [4.332, 2.145, -6.976], [-0.01, 6.471, -6.985], [0.043, 2.279, -7.058], [6.555, 2.185, -5.408], [6.555, 6.555, -5.408], [2.185, 2.185, -5.408], [2.185, 6.555, -5.408], [6.555, 4.37, -3.863], [6.555, 0.0, -3.863], [2.185, 4.37, -3.863], [2.185, 0.0, -3.863], [0.0, 0.0, -2.318], [0.0, 4.37, -2.318], [4.37, 0.0, -2.318], [4.37, 4.37, -2.318], [0.0, 2.185, -0.772], [0.0, 6.555, -0.772], [4.37, 2.185, -0.772], [4.37, 6.555, -0.772], [2.185, 6.555, 0.772], [2.185, 2.185, 0.772], [6.555, 6.555, 0.772], [6.555, 2.185, 0.772], [2.185, 0.0, 2.318], [2.185, 4.37, 2.318], [6.555, 0.0, 2.318], [6.555, 4.37, 2.318], [4.37, 4.37, 3.863], [4.37, 0.0, 3.863], [0.0, 4.37, 3.863], [0.0, 0.0, 3.863], [4.37, 6.555, 5.408], [4.37, 2.185, 5.408], [0.0, 6.555, 5.408], [0.0, 2.185, 5.408], [6.555, 2.171, 6.966], [6.554, 6.615, 6.899], [2.184, 2.146, 6.944], [2.186, 6.578, 7.026], [6.552, 4.444, 8.372], [2.189, 4.301, 8.49], [6.56, 8.713, 8.536], [2.181, 0.06, 8.629], [8.688, 4.364, 9.95], [4.425, 4.344, 9.964], [8.692, 0.004, 10.19], [4.42, 0.002, 10.175], [5.118, 2.287, 11.547], [8.031, 2.314, 11.547], [0.178, 6.442, 11.571], [4.087, 6.443, 11.541], [2.167, 6.224, 13.559], [6.434, 7.915, 13.575], [5.09, 6.342, 14.174], [7.851, 6.372, 14.205], [3.629, 4.76, 14.125], [6.498, 4.732, 14.098], [0.67, 4.899, 14.215], [8.078, 3.252, 14.325], [5.038, 3.179, 14.319], [2.048, 3.345, 14.318], [6.584, 1.824, 14.516], [0.745, 1.69, 14.455], [3.48, 1.743, 14.404], [7.878, 8.934, 14.597], [5.103, 9.073, 14.52], [2.134, 9.096, 14.454], [0.805, 7.691, 14.291], [3.469, 7.725, 14.251], [3.713, 4.764, 16.142], [6.424, 4.793, 16.119], [0.613, 4.797, 16.249], [6.59, 2.255, 16.48], [0.684, 2.132, 16.467], [3.547, 2.194, 16.415], [2.152, 0.419, 16.467], [7.97, 0.552, 16.692], [5.084, 0.646, 16.692], [5.119, 6.15, 17.125], [8.792, 6.167, 17.656], [0.562, 7.634, 16.356], [3.865, 7.649, 16.357], [5.013, 3.471, 17.157], [6.445, 7.746, 16.615], [8.021, 3.543, 17.241], [2.251, 6.28, 16.488], [2.08, 3.459, 17.245], [1.866, 6.315, 18.502], [2.081, 3.365, 19.325], [2.162, 0.155, 18.54], [8.0, 6.267, 19.596], [8.089, 3.244, 19.365], [7.924, 0.381, 19.405], [5.068, 6.257, 19.277], [4.974, 3.426, 19.246], [5.031, 0.183, 18.774], [6.748, 7.62, 18.652], [6.607, 4.745, 19.252], [6.454, 1.859, 18.986], [3.534, 7.722, 19.523], [3.441, 4.972, 19.235], [3.591, 1.741, 18.936], [0.865, 7.731, 19.674], [0.823, 4.872, 19.756], [0.792, 1.682, 18.974], [0.989, 4.883, 21.953], [0.805, 2.009, 21.29], [1.014, 7.768, 21.967], [6.592, 5.017, 21.346], [6.781, 1.932, 21.199], [6.591, 7.748, 21.363], [3.906, 4.839, 21.247], [3.667, 1.971, 21.007], [3.768, 7.724, 21.478], [5.078, 6.306, 22.103], [5.176, 3.282, 21.55], [5.155, 0.501, 21.08], [2.405, 6.25, 21.734], [2.42, 3.341, 21.842], [2.366, 0.56, 21.84], [8.145, 6.352, 21.716], [8.112, 3.521, 21.443], [8.177, 0.411, 21.426]]}}], "notes_on_the_results": {"notes": ["the relaxation of cell 2 stopped before it had settled, so those values aren't a fully relaxed interface's", "at this strain the contact's ideal crystal is unstable, and distorts in the cell as it does in the bulk; the interface energy is rough, since a thin film needn't distort just as that bulk does, and each 0.03 eV an atom between them is worth about 0.3 J/m², or 32% of a typical 1 J/m²", "in all of its cells the two crystals have mixed, so the interface isn't abrupt: the barrier there is that of the mixed layer found, and not of the contact's own crystal and face, and the interface energy includes the heat of that reaction, as far as this thin cell and short search let it go", "the search could add or remove atoms at the chemical potentials given, as if from a reservoir, and the interface energy includes what that gained; had the two crystals been their only source, with pure elements left over, the same cells would give 0.07 J/m², or less if those elements reacted in turn", "the learned potential has this contact's own cell up to 44% from r²SCAN's, so its choice of cells is less sure"]}, "run_times": ["structure search with the learned potential PET-MAD, 2 runs (82 to 169 atoms): 459 to 1,440 s each on 16 vCPUs (AMD EPYC).", "r²SCAN relaxation in our DFT code, 2 runs (82 to 169 atoms): 119 to 1,106 s each on 16 vCPUs (AMD EPYC).", "r²SCAN single point in our DFT code (82 atoms): 126 s on 16 vCPUs (AMD EPYC).", "r²SCAN single point in our DFT code (169 atoms): 320 s on 16 vCPUs (AMD EPYC).", "relaxation of the strained bulk contact with the learned potential PET-MAD, 2 runs (2 atoms): 24 to 25 s each on 4 vCPUs (AMD EPYC).", "relaxations of a shaken bulk supercell with the learned potential PET-MAD, 2 runs (32 to 72 atoms): 34 to 130 s each on 16 vCPUs (AMD EPYC, Intel Xeon).", "r²SCAN relaxation of a bulk supercell of the contact in our DFT code, 2 runs (32 to 72 atoms): 16 to 292 s each on 16 vCPUs (AMD EPYC, Intel Xeon).", "r²SCAN single point of a bulk supercell of the contact in our DFT code, 4 runs (32 to 72 atoms): 10 to 85 s each on 16 vCPUs (AMD EPYC, Intel Xeon).", "r²SCAN single points of the bulk references in our DFT code (2 atoms): 6 s on 16 vCPUs (AMD EPYC)."]}